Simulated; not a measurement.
{"material": "amorphous SiO₂/largely crystalline HfO₂ with an oxide layer of 50% Li and 50% Mg", "family": "dipole layers between amorphous silica and largely crystalline hafnia", "design": {"dopant": "Li", "codopant": "Mg", "share": 50}, "added_cations_1e14_per_cm2": {"Li": 3.63, "Mg": 3.63}, "method": "Learned potentials made this structure. NEP89 quenched the two films, and PET-MAD relaxed them, and then, with every mass set to 25 u, melted the middle of the stack at 5000 K, held it at 3200 K for 4.5 ps, cooled it to 1400 K in 9 ps and then to 100 K, and relaxed it. r²SCAN at 500 eV (PAW, Γ point, dipole correction) then relaxed it for up to 12 steps, towards 0.12 eV/Å. Atoms tagged 0 stayed where the potentials put them, and those tagged 2 moved as one body. The undoped stacks' and crystalline oxides' values were calculated beforehand in the DFT code, with the same PAW files. A threshold shift is the vacuum step of a blank, which is the same stack with a layer of HfO₂, less this stack's.", "check_against_measurements": "This method missed its check: for six elements, differences between mean shifts were 0.32 V off, where 0.25 was allowed and predicting no change gives 0.44. That supports a large change's direction, and not its size. The other quantities are unchecked. No measured shift was compared for Li.", "limits": "There is no silicon channel, gate metal or fixed charge, and the layer was put at the interface by hand. The potentials have no explicit long-range electrostatics. PET-MAD's energies favour large dipoles more than r²SCAN's do, so it probably exaggerates differences between layers. The slab's free faces can set its gap. The melt's height is fixed by an assumed volume for each oxide, which the added thickness mostly repeats.", "note": "This is one small glass. Its step scatters from glass to glass by 0.6 to 1.2 V, depending on the layer, so only the mean of many is a prediction. A state's shares are as the DFT code divides it among the atoms, and another division would give other shares.", "zero_of_the_shifts": "The blank only adds HfO₂ to HfO₂, which should shift nothing, yet its vacuum step lies 0.26 ± 0.05 V from that of the stack with no layer, for an unknown cause. So the zero of these shifts is unsure by about that much, and those from the blank were mostly more negative than the measured ones.", "threshold_shift_of_all_cells_V": {"mean": -0.678, "standard_error": 0.085, "cells": 128, "mean_from_the_stack_with_no_layer": -0.414}, "r2SCAN": {"vacuum_step_hafnia_less_silica_eV": 0.118, "slab_gap_eV": 3.98, "highest_filled_state_shares": {"O": 0.95, "Si": 0.0, "Hf": 0.05, "Mg": 0.0, "Li": 0.0}, "lowest_empty_state_shares": {"O": 0.61, "Si": 0.14, "Hf": 0.17, "Mg": 0.07, "Li": 0.02}, "threshold_shift_V": -0.892, "largest_force_left_eV_per_angstrom": 0.095, "dopants": {"Li": {"effective_coordination_number": 2.99, "oxygen_bond_angstrom": 1.964, "share_of_its_oxygens_on_Si": 0.5, "share_of_its_oxygens_on_Hf": 0.6}, "Mg": {"effective_coordination_number": 3.64, "oxygen_bond_angstrom": 1.953, "share_of_its_oxygens_on_Si": 0.6, "share_of_its_oxygens_on_Hf": 0.53}}, "Si_O_Si_bridges": 43, "oxygens_on_one_Si": 11, "O_O_bonds": 0}, "structure_from_the_learned_potentials": {"cell_angstrom": [10.5, 10.5, 28.0], "elements": "O O O O O O Si O O O O Si O Si O O O O O O Si Si O O O Si O O Si Si O O Si O O O Si Si O O O Si O Si O Si O O O O O Si Si Si O O Si Si O Si O Si O Si O O O Si O O O Si O O O Hf O O O Hf Hf Hf O O O Hf Hf O O O O O O O O O O O Hf O O Hf O Hf O Hf O O Hf Hf O O Hf O O Hf Hf Hf O O O O O Hf Hf Hf O O O O O O Hf O O O Hf Hf O O Hf Hf O O Mg O Mg Li Li Mg Li Li O O O O Mg O", "tags": "10001101011011010100010001101011110100110100101110011000110110110010001012112222121121221212222111111221211221212112211222212111121221121112221211111111111111", "positions_angstrom": [[2.702, 1.507, 16.73], [0.661, 9.747, 8.267], [6.392, 0.08, 6.002], [7.056, 6.276, 7.892], [9.971, 2.246, 11.653], [6.603, 4.494, 9.934], [3.548, 4.322, 8.514], [3.258, 2.858, 13.68], [1.014, 5.761, 5.644], [1.483, 9.535, 10.786], [6.596, 4.599, 12.707], [2.032, 4.522, 5.943], [4.713, 3.192, 11.524], [6.784, 10.078, 9.901], [0.21, 8.219, 6.149], [8.696, 2.338, 9.578], [8.786, 9.761, 6.992], [3.446, 5.458, 9.667], [6.623, 9.384, 8.416], [3.448, 2.837, 9.161], [7.683, 5.137, 8.823], [2.572, 9.042, 11.899], [4.848, 4.446, 7.545], [6.923, 8.059, 6.067], [3.56, 4.6, 5.291], [10.49, 5.598, 9.478], [2.104, 2.745, 11.41], [0.083, 6.417, 8.056], [1.472, 10.422, 9.456], [8.781, 2.547, 8.016], [8.476, 0.526, 12.656], [2.928, 5.145, 12.168], [7.888, 9.46, 12.469], [1.918, 8.945, 13.326], [0.452, 0.403, 5.889], [0.444, 4.032, 9.746], [10.4, 6.648, 6.445], [6.131, 1.59, 6.57], [1.031, 6.341, 10.523], [7.842, 2.798, 14.465], [1.228, 3.154, 5.494], [3.226, 3.556, 12.272], [7.602, 1.926, 7.129], [0.953, 1.858, 6.455], [6.861, 9.265, 13.741], [5.069, 4.354, 5.938], [8.894, 5.735, 9.854], [3.904, 9.951, 11.97], [6.713, 9.052, 11.254], [2.431, 1.623, 7.065], [10.278, 2.245, 7.509], [0.66, 2.671, 10.632], [8.546, 1.551, 11.071], [3.51, 1.493, 8.257], [5.62, 2.829, 5.618], [5.017, 1.381, 7.723], [7.628, 4.334, 14.004], [6.324, 3.704, 11.361], [8.871, 6.285, 5.959], [2.62, 6.141, 10.908], [0.88, 1.387, 9.686], [7.275, 6.494, 6.3], [7.238, 2.419, 11.572], [10.258, 5.606, 14.626], [2.263, 4.556, 7.555], [8.531, 4.134, 7.884], [5.72, 0.704, 10.108], [10.399, 9.663, 6.822], [6.222, 5.468, 5.545], [3.064, 0.186, 9.066], [4.384, 9.666, 15.43], [7.186, 9.444, 6.881], [9.685, 9.803, 14.945], [3.955, 10.276, 22.696], [8.995, 1.004, 16.783], [9.256, 9.386, 16.798], [9.191, 2.63, 20.695], [7.451, 7.836, 22.651], [7.457, 10.279, 22.699], [5.702, 3.878, 22.279], [5.61, 2.773, 18.594], [7.454, 1.219, 21.174], [5.432, 6.913, 16.821], [8.304, 0.097, 10.255], [3.952, 2.584, 22.646], [1.949, 7.849, 18.495], [3.957, 6.464, 21.173], [9.204, 0.1, 20.885], [5.532, 1.808, 16.879], [3.952, 5.027, 22.704], [0.192, 6.854, 13.787], [2.197, 2.624, 20.694], [0.457, 5.023, 22.709], [9.199, 7.878, 20.693], [5.706, 0.101, 20.882], [7.394, 1.71, 19.044], [3.773, 3.848, 18.633], [9.6, 5.86, 16.106], [4.318, 0.204, 17.11], [8.872, 4.224, 17.921], [4.035, 1.32, 19.038], [5.707, 9.129, 22.271], [5.7, 2.627, 20.691], [2.107, 3.097, 15.377], [7.452, 5.028, 22.708], [9.153, 2.364, 18.447], [9.062, 4.981, 13.612], [0.447, 2.581, 22.649], [9.201, 3.878, 22.283], [7.665, 5.779, 17.121], [5.706, 5.348, 20.889], [6.892, 5.125, 15.21], [7.454, 6.467, 21.179], [3.871, 4.338, 15.715], [7.933, 7.927, 16.344], [2.208, 9.126, 22.272], [0.458, 6.461, 21.176], [5.539, 8.003, 18.614], [1.354, 3.676, 17.317], [2.213, 7.873, 20.687], [7.447, 2.585, 22.652], [3.961, 7.834, 22.644], [9.205, 5.351, 20.897], [4.007, 5.412, 17.362], [3.954, 1.215, 21.171], [2.266, 2.414, 18.539], [0.441, 1.571, 19.022], [1.01, 4.626, 14.811], [2.309, 6.509, 17.046], [0.462, 7.832, 22.643], [6.109, 9.524, 17.412], [2.206, 5.346, 20.886], [9.205, 9.13, 22.277], [3.993, 6.68, 19.082], [0.436, 8.902, 17.611], [0.455, 10.273, 22.702], [9.237, 1.323, 14.671], [5.996, 8.453, 15.444], [6.086, 4.472, 17.636], [2.202, 0.098, 20.883], [0.453, 1.213, 21.176], [2.203, 3.877, 22.279], [7.23, 6.77, 18.859], [5.707, 7.876, 20.687], [5.242, 8.588, 12.539], [4.912, 7.437, 14.082], [4.258, 1.139, 11.125], [5.681, 3.392, 15.826], [9.428, 6.592, 12.306], [0.438, 5.374, 17.49], [4.976, 5.618, 14.437], [3.178, 8.363, 14.64], [0.481, 1.992, 14.727], [0.599, 6.483, 19.087], [9.074, 8.435, 12.349], [3.211, 7.59, 11.335], [0.049, 8.689, 13.592], [3.65, 9.114, 18.266]]}, "structure_after_r2SCAN": {"cell_angstrom": [10.5, 10.5, 28.0], "elements": "O O O O O O Si O O O O Si O Si O O O O O O Si Si O O O Si O O Si Si O O Si O O O Si Si O O O Si O Si O Si O O O O O Si Si Si O O Si Si O Si O Si O Si O O O Si O O O Si O O O Hf O O O Hf Hf Hf O O O Hf Hf O O O O O O O O O O O Hf O O Hf O Hf O Hf O O Hf Hf O O Hf O O Hf Hf Hf O O O O O Hf Hf Hf O O O O O O Hf O O O Hf Hf O O Hf Hf O O Mg O Mg Li Li Mg Li Li O O O O Mg O", "tags": "10001101011011010100010001101011110100110100101110011000110110110010001012112222121121221212222111111221211221212112211222212111121221121112221211111111111111", "positions_angstrom": [[2.504, 1.505, 16.593], [0.661, 9.747, 8.267], [6.392, 0.08, 6.002], [7.056, 6.276, 7.892], [9.922, 2.244, 11.631], [6.573, 4.501, 9.89], [3.548, 4.322, 8.514], [3.227, 2.772, 13.599], [1.014, 5.761, 5.644], [1.458, 9.541, 10.77], [6.488, 4.646, 12.629], [2.032, 4.522, 5.943], [4.669, 3.197, 11.471], [6.779, 10.081, 9.889], [0.21, 8.219, 6.149], [8.663, 2.33, 9.566], [8.786, 9.761, 6.992], [3.452, 5.463, 9.662], [6.623, 9.384, 8.416], [3.448, 2.837, 9.161], [7.683, 5.137, 8.823], [2.543, 9.05, 11.88], [4.848, 4.446, 7.545], [6.923, 8.059, 6.067], [3.56, 4.6, 5.291], [10.471, 5.594, 9.47], [2.017, 2.872, 11.373], [0.083, 6.417, 8.056], [1.473, 10.437, 9.451], [8.781, 2.547, 8.016], [8.367, 0.549, 12.618], [2.964, 5.171, 12.18], [7.835, 9.462, 12.441], [1.872, 8.956, 13.295], [0.452, 0.403, 5.889], [0.365, 4.02, 9.681], [10.4, 6.648, 6.445], [6.131, 1.59, 6.57], [1.028, 6.298, 10.524], [7.799, 2.887, 14.366], [1.228, 3.154, 5.494], [3.191, 3.566, 12.241], [7.602, 1.926, 7.129], [0.953, 1.858, 6.455], [6.784, 9.243, 13.678], [5.069, 4.354, 5.938], [8.877, 5.754, 9.846], [3.885, 9.938, 11.949], [6.693, 9.031, 11.204], [2.431, 1.623, 7.065], [10.278, 2.245, 7.509], [0.6, 2.688, 10.605], [8.494, 1.555, 11.064], [3.51, 1.493, 8.257], [5.62, 2.829, 5.618], [5.017, 1.381, 7.723], [7.526, 4.415, 13.92], [6.271, 3.719, 11.309], [8.871, 6.285, 5.959], [2.618, 6.137, 10.907], [0.877, 1.397, 9.682], [7.275, 6.494, 6.3], [7.186, 2.442, 11.536], [10.146, 5.619, 14.513], [2.263, 4.556, 7.555], [8.531, 4.134, 7.884], [5.714, 0.706, 10.093], [10.399, 9.663, 6.822], [6.222, 5.468, 5.545], [3.064, 0.186, 9.066], [4.243, 9.668, 15.295], [7.186, 9.444, 6.881], [9.499, 9.813, 14.869], [3.693, 10.327, 22.561], [8.809, 1.034, 16.682], [9.058, 9.418, 16.717], [8.929, 2.68, 20.56], [7.189, 7.887, 22.516], [7.195, 10.329, 22.564], [5.44, 3.928, 22.144], [5.369, 2.798, 18.459], [7.192, 1.269, 21.038], [5.214, 6.943, 16.701], [8.294, 0.099, 10.233], [3.69, 2.634, 22.511], [1.745, 7.858, 18.362], [3.695, 6.514, 21.038], [8.942, 0.15, 20.75], [5.317, 1.839, 16.735], [3.689, 5.077, 22.569], [0.146, 6.896, 13.752], [1.935, 2.674, 20.558], [0.195, 5.074, 22.573], [8.937, 7.928, 20.558], [5.444, 0.151, 20.746], [7.143, 1.74, 18.908], [3.54, 3.867, 18.476], [9.456, 5.823, 15.978], [4.121, 0.222, 16.96], [8.689, 4.26, 17.834], [3.801, 1.346, 18.895], [5.444, 9.179, 22.136], [5.438, 2.677, 20.555], [1.961, 3.083, 15.245], [7.19, 5.078, 22.573], [8.908, 2.396, 18.354], [8.916, 5.117, 13.469], [0.185, 2.632, 22.514], [8.939, 3.928, 22.148], [7.483, 5.788, 17.042], [5.444, 5.398, 20.754], [6.747, 5.176, 15.115], [7.192, 6.517, 21.043], [3.696, 4.389, 15.562], [7.77, 7.913, 16.273], [1.946, 9.176, 22.136], [0.196, 6.511, 21.041], [5.301, 8.031, 18.494], [1.182, 3.693, 17.138], [1.951, 7.923, 20.551], [7.184, 2.635, 22.516], [3.699, 7.884, 22.509], [8.943, 5.402, 20.761], [3.788, 5.437, 17.227], [3.692, 1.265, 21.036], [2.038, 2.423, 18.396], [0.198, 1.621, 18.887], [0.832, 4.544, 14.57], [2.09, 6.525, 16.898], [0.2, 7.882, 22.508], [5.929, 9.544, 17.304], [1.943, 5.396, 20.751], [8.943, 9.18, 22.141], [3.737, 6.716, 18.939], [0.252, 8.948, 17.472], [0.193, 10.323, 22.567], [9.112, 1.344, 14.61], [5.85, 8.449, 15.362], [5.883, 4.492, 17.509], [1.94, 0.148, 20.747], [0.191, 1.264, 21.041], [1.941, 3.927, 22.144], [6.978, 6.784, 18.751], [5.444, 7.926, 20.551], [5.2, 8.534, 12.447], [4.807, 7.422, 13.978], [4.355, 1.141, 11.249], [5.485, 3.434, 15.716], [9.394, 6.674, 12.264], [0.242, 5.372, 17.398], [4.827, 5.617, 14.331], [3.079, 8.294, 14.578], [0.386, 1.909, 14.605], [0.368, 6.525, 18.946], [9.055, 8.487, 12.297], [3.186, 7.603, 11.3], [0.003, 8.735, 13.586], [3.437, 9.142, 18.111]]}, "run_times": ["melt and quench of 2 cells with the learned potential PET-MAD, 64 runs (158 atoms): 2,810 to 4,881 s each on 4 vCPUs (AMD EPYC, Intel Xeon).", "r²SCAN relaxation, 128 runs (158 atoms): 86 to 916 s each on 16 vCPUs (AMD EPYC, Intel Xeon).", "HSE06 single point, 4 runs (158 atoms): 367 to 1,049 s each on 16 vCPUs (AMD EPYC, Intel Xeon)."]}